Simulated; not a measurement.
{"formula": "Ti3SbTe3", "space_group": "P6_3/m", "property": "electric field gradients and quadrupole couplings", "method": {"name": "r²SCAN+rVV10", "program": "dft", "known_error": "In our tests on 74 crystals, none a known magnet or with a U, 83 quadrupole couplings lay typically 10% from the measured ones, but small ones can be far off, and in four salts with nearly degenerate d orbitals Fe's Mössbauer splittings were mostly 1.6 to 3 times too large."}, "notes": ["The gradients are for atoms at rest. Vzz is the tensor's principal value of largest size. A coupling is the size of eQVzz/h, for the isotope's tabulated quadrupole moment Q (Stone, IAEA, INDC(NDS)-0833, 2021).", "Spin–orbit coupling is left out, which can move the gradients at and beside Sb and Te. In our tests it moved some heavy elements' by next to nothing, and Bi's in Bi₂Se₃ by over half.", "The remaining notes are on the crystal's structure and ground state.", "r²SCAN+rVV10 can give a metal moments that are too large, or that the real one lacks, and can choose the wrong order."], "caution": "Some of these results are doubtful; see the notes after them.", "structure": {"cell": {"a": 10.565, "c": 3.856}, "sites": [["Ti", "6h", 0.492, 0.1279, 0.25], ["Sb", "2c", "1/3", "2/3", 0.25], ["Te", "6h", 0.3454, 0.2951, 0.25]], "relaxed_in": "r²SCAN+rVV10", "starting_structure": "a guess, made by putting other elements into another crystal's structure, and relaxing or resizing it with learned potentials"}, "values": {"sites": {"Ti": {"Vzz_1e21_V_per_m2": -1.57, "asymmetry": 0.78, "isotope": "49Ti", "quadrupole_coupling_size_MHz": 9.35, "highest_NQR_line_MHz": 1.87}, "Sb": {"Vzz_1e21_V_per_m2": 2.87, "asymmetry": 0.27, "Vzz_axis": "along c", "isotope": "121Sb", "quadrupole_coupling_size_MHz": 37.6, "highest_NQR_line_MHz": 11.1}, "Te": {"Vzz_1e21_V_per_m2": 6.3, "asymmetry": 0.49}}}, "ground_state": {"method": "r²SCAN+rVV10", "program": "dft", "energy_above_hull_meV_per_atom": 6, "magnetic_order": "ferrimagnetic", "kind_of_order_is_decided_in_this_method": false}, "notes_on_the_results": {"notes": ["By Löwdin's projections, Sb's p orbital along the axis of Vzz holds 1.27 electrons, and the two across it 1.30 each on average. These counts move charge from anions to cations, so they compare only between sites with like neighbours, and to about 0.03 electron. In our tests an imbalance of under 0.2 electron followed the gradient poorly.", "At Ti and Te, a coarser mesh of k-points may change the gradient by up to a quarter, or by 0.04 × 10²¹ V/m² where it is small.", "The gradients are those of the magnetic state, whose order, uneven filling of the orbitals or slight distortion can give a site a gradient or an asymmetry that the structure's symmetry forbids. Where it makes a site's atoms differ, the largest is given. Vzz runs from −1.57 to −1.22 at Ti and from +5.84 to +6.30 at Te. An NQR line leaves out the hyperfine field of that order, which would split it.", "The remaining notes are on the crystal's structure and ground state.", "The magnetic order is undecided, since the lowest states are too close to rank with confidence.", "In its magnetic order, a distortion strains the crystal by up to 0.2% and shifts atoms by up to 0.02 Å, which is averaged out in the structure that is given."]}, "run_times": {"this_property": ["r²SCAN+rVV10 single point with electric field gradients, 2 runs (14 atoms, spin-polarised): 63 s (240 k-points) and 2.6 min (504 k-points) on 16 vCPUs (AMD EPYC).", "r²SCAN+rVV10 single point (14 atoms, 240 k-points, spin-polarised): 69 s on 16 vCPUs (AMD EPYC).", "Together these used 77 vCPU-minutes."]}}